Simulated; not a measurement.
{"formula": "Ag3AsS3", "space_group": "R3c", "property": "electronic permittivity and Born charges", "method": {"name": "HSE06 perturbation theory, with the ions held, on the structure from r²SCAN", "program": "dft", "known_error": "In our tests of HSE06 on 19 crystals without moments, the electronic permittivity was typically 2% from the measured one, and at worst 35% too low."}, "notes": ["The indices and the reflectance, at normal incidence, hold well below the gap and above the vibrations, and the polarisability is by Clausius and Mossotti's relation. A single permittivity is a mean over directions, and the single index and the reflectance follow from the mean electronic permittivity. The principal indices are listed lowest first, and the birefringence is their spread.", "Tensors have x along a and y in the plane of a and b, and a Born tensor is that of the atom at its site's listed position, with a row for each direction of the field.", "The structure's stability wasn't tested in HSE06.", "The remaining notes are on the crystal's structure and ground state.", "r²SCAN puts Cu's and Ag's filled d levels too high, so such a compound's gap is typically 0.6 to 1.1 eV too narrow, and can close."], "caution": "Some of these results are doubtful; see the notes after them.", "values": {"electronic_permittivity": 6.8, "refractive_index": 2.61, "principal_refractive_indices": [2.442, 2.687, 2.687], "birefringence": 0.245, "reflectance_below_the_gap": 0.199, "electronic_polarisability_Å3_per_formula_unit": 23.9, "electronic_permittivity_tensor": [[7.22, 0, 0], [0, 7.22, 0], [0, 0, 5.96]], "born_charges_e": [{"site": "Ag", "mean": 0.94, "tensor": [[1.03, -0.13, 0.09], [-0.22, 0.93, 0.16], [0.17, 0.07, 0.86]]}, {"site": "As", "mean": 1.95, "tensor": [[2.5, -0.13, 0], [0.13, 2.5, 0], [0, 0, 0.86]]}, {"site": "S", "mean": -1.59, "tensor": [[-1.21, -0.08, 0], [-0.11, -2.42, -0.76], [0.12, -0.28, -1.15]]}]}, "measured": ["The measured refractive index is 2.518, for light of 4,620 nm polarised along c (quoted by Durvasula and Murarka, GACIAC HB-84-01, 1984).", "The measured refractive index is 2.732, for light of 4,620 nm polarised in the basal plane (quoted by Durvasula and Murarka, GACIAC HB-84-01, 1984).", "An index that is measured with visible or near-infrared light lies above its long-wavelength limit, and the more so the nearer the light is to the gap.", "Measured: electronic permittivity 7.45 (proustite, in the basal plane, 295 K).", "Measured: electronic permittivity 6.3 (proustite, along c, 295 K).", "Measured: refractive index 2.89 (proustite, mean of principal indices).", "Measured: refractive index 2.7.", "Measured: size of the birefringence 0.2 (proustite, approximate, over most of transmission band, negative uniaxial).", "Measured: size of the birefringence 0.3 (proustite, at 589 nm).", "Measured: size of the birefringence 0.22 (proustite, single crystal)."], "structure": {"cell": {"a": 10.733, "c": 9.138}, "sites": [["Ag", "18b", -0.0374, 0.3757, 0], ["As", "6a", 0, 0, 0.3829], ["S", "18b", 0.1159, 0.2155, 0.5026]], "relaxed_in": "r²SCAN", "starting_structure": "a calculated one from the Materials Project"}, "ground_state": {"method": "r²SCAN", "program": "dft", "energy_above_hull_meV_per_atom": 0, "magnetic_order": "none"}, "notes_on_the_results": {"notes": ["Where the gap without exact exchange is narrow or closed, as it is here, HSE06's electronic permittivity can be far off.", "The remaining notes are on the crystal's structure and ground state.", "In a separate calculation of its elastic constants at 0 K, a strain lowered the structure's energy, so it came out mechanically unstable. These values are for it undistorted.", "The crystal's relaxation moved far from the starting structure."]}, "run_times": {"this_property": ["HSE06 single point (14 atoms, 3×3×3 k-mesh): 27 s on 16 vCPUs (AMD EPYC).", "HSE06 DFPT permittivity and Born charges with their ground state (14 atoms, 3×3×3 k-mesh, 6×6×6 k-mesh for the field's response in a reduced basis, 2×2×2 k-mesh for the exact exchange in that response): 23 min on 32 vCPUs (AMD EPYC).", "Together these used 12 vCPU-hours."]}}